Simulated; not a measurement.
{"formula": "MgS", "space_group": "R3m", "property": "quasiparticle band gap", "method": {"name": "G₀W₀ from r²SCAN, without phonons or spin–orbit coupling", "program": "dft", "known_error": "In our tests on 44 semiconductors without heavy atoms, none an oxide, G₀W₀ from r²SCAN missed the measured band gap by 0.15 eV on average, and was more often too wide."}, "notes": ["Excitons absorb light below this gap: by some tens of meV in a covalent semiconductor, by up to several tenths of an eV in an oxide, and by 1 to 4 eV where molecular ions or separate groups, such as NO₂⁻ or VO₄³⁻, hold them.", "The DFT code gives the quasiparticle levels, and our own scripts extrapolate them in plane waves and k-points and interpolate them onto a denser mesh of k-points."], "values": {"band_gap_eV": 5.57, "gap_type": "direct", "valence_top_at": "Γ", "conduction_bottom_at": "Γ", "least_direct_gap_eV": 5.57, "numerical_error_eV": 0.06, "quasiparticle_weight_at_valence_top": 0.79, "quasiparticle_weight_at_conduction_bottom": 0.83, "gap_between_the_same_states_in_r²SCAN_eV": 4.14, "gap_between_the_same_states_with_bare_exchange_eV": 10.7}, "structure": {"cell": {"a": 4.022, "c": 48.572}, "sites": [["Mg", "3a", 0, 0, 0], ["Mg", "3a", 0, 0, 0.1332], ["Mg", "3a", 0, 0, 0.2663], ["Mg", "3a", 0, 0, 0.3999], ["Mg", "3a", 0, 0, 0.5331], ["S", "3a", 0, 0, 0.0505], ["S", "3a", 0, 0, 0.1837], ["S", "3a", 0, 0, 0.317], ["S", "3a", 0, 0, 0.4505], ["S", "3a", 0, 0, 0.5836]], "relaxed_in": "r²SCAN", "starting_structure": "a calculated one from the Alexandria database"}, "ground_state": {"method": "r²SCAN", "program": "dft", "energy_above_hull_meV_per_atom": 24, "band_gap_eV": 4.15, "magnetic_order": "none"}, "notes_on_the_results": {"notes": ["On 25 k-points, with the screening and the empty bands cut off at 100 eV, G₀W₀'s gap is an unconverged 5.34 eV. Extrapolating the mesh, from 16 and 25 points, changes that by +0.01 eV. Extrapolating the basis, by runs with harder PAW files and cutoffs of up to 260 eV on a coarser mesh, and by a remainder that is fitted to higher cutoffs in small cells, changes it by +0.22 eV. The numerical error is about ±0.06 eV, mostly from the basis.", "The remaining notes are on the crystal's structure and ground state.", "The crystal lies 24 meV per atom above another structure of this formula, a measured one (COD 9008672) in space group Fm-3m."]}, "run_times": {"this_property": ["G₀W₀@r²SCAN quasiparticle energies with their ground state, 5 runs (10 atoms): from 8 s (4 k-points, 555 bands, 100 eV screening cutoff) to 36 s (25 k-points, 555 bands, 100 eV screening cutoff) on 4 vCPUs (Intel Xeon), summing to 1.7 min.", "G₀W₀@r²SCAN quasiparticle energies with their ground state (10 atoms, 4 k-points, 2,200 bands, 260 eV screening cutoff): 26 s on 16 vCPUs (Intel Xeon).", "r²SCAN single point with band energies (10 atoms, 49 k-points, bands at 4 k-points): 5 s on 4 vCPUs (Intel Xeon).", "Together these used 14 vCPU-minutes."]}}